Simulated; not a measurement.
{"formula": "CeCu4Al", "space_group": "Cmmm", "property": "magnetic ground state among collinear orders", "method": {"name": "r²SCAN", "program": "dft", "known_error": "On compounds of Ce, Yb and the actinides in our tests, it told rightly whether a magnet has a net moment or is an antiferromagnet in 29 of 41, and gave moments to 30 of 43 that have no magnetic order. Its competing phases and elements may have used any of our builds. Put on one zero, their energies agreed within 0.13 meV per atom in nine of ten, but about one magnetic run in fifty ended in another state."}, "notes": ["The moments are spins alone, and a site's is that within a sphere whose radius is about 0.4 of its atom's shortest bond.", "r²SCAN leaves the 4f electron of trivalent Ce at the Fermi level, which can make an insulator a metal. A partly filled 4f shell has several states in r²SCAN, and a calculation can end in one that is up to 0.1 eV per atom above the lowest.", "r²SCAN can give a metal moments that are too large, or that the real one lacks, and can choose the wrong order.", "The moment on Ce is the spin alone, without the orbital moment, which opposes the spin and is usually larger."], "caution": "Some of these results are doubtful; see the notes after them.", "structure": {"cell": {"a": 5.17, "b": 8.787, "c": 4.161}, "sites": [["Ce", "2a", 0, 0, 0], ["Cu", "4f", 0.25, 0.25, 0.5], ["Cu", "4i", 0, 0.3326, 0], ["Al", "2c", 0.5, 0, 0.5]], "relaxed_in": "r²SCAN", "starting_structure": "a calculated one from the Materials Project"}, "values": {"magnetic_order": "antiferromagnetic", "kind_of_order_is_decided_in_this_method": true, "net_moment_μB_per_formula_unit": 0.0, "site_moments_μB": {"Ce": [0.85, -0.85]}, "list_of_orders": [{"order": "the ground state's order (spins opposed in all of the Ce–Ce pairs at 4.16 Å and half at 5.10 Å)", "energy_meV_per_magnetic_atom": -28}, {"order": "spins opposed in none of the Ce–Ce pairs at 4.16 Å and half at 5.10 Å", "energy_meV_per_magnetic_atom": -14.2}, {"order": "spins opposed in none of the Ce–Ce pairs at 4.16 Å and all at 5.10 Å", "energy_meV_per_magnetic_atom": -4.4}, {"order": "spins opposed in all of the Ce–Ce pairs at 4.16 Å and none at 5.10 Å", "energy_meV_per_magnetic_atom": -1.7}, {"order": "parallel spins", "energy_meV_per_magnetic_atom": 0}]}, "ground_state": {"method": "r²SCAN", "program": "dft", "energy_above_hull_meV_per_atom": 0}, "notes_on_the_results": {"notes": ["By their coarse meshes of k-points, the list's energies can be several meV off.", "Spins are opposed in all of the Ce–Ce pairs at 4.16 Å and in half at 5.10 Å. The spins form alternating (111) layers, 3.0 Å apart.", "This is the lowest state found from seven collinear starts. The list's distances and energies, per Ce, are from rougher runs with fewer k-points, on the structure to which parallel spins first relaxed. With the two compared states relaxed and with the full k-points, this state lies 8.1 meV per Ce below parallel spins. The list leaves out further states, from +45 up.", "Parallel spins gain 7.2 meV per Ce by a distortion that changes the crystal's symmetry, to which an opposed order led, and the comparison allows for that. Much of that gain may come from another filling of the f orbitals, and not from the atoms' moves."]}}